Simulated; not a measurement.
{"formula": "BaBe2Si2O7", "space_group": "Pmn2_1", "property": "point defect", "of": {"defect": "O vacancy", "site": ["O", "4b", 0.133, 0.7302, 0.8603]}, "method": {"name": "r²SCAN supercell at one k-point, searched from several starting structures in PBEsol, corrected for its size, and set against HSE06's band edges", "program": "VASP 6.6.1, with our DFT code for the band edges and the permittivity, and pydefect 0.10.1 for the correction", "known_error": "Seven anion vacancies' levels were 0.6 eV from measured ones on average; formation energies were 0.5 eV off for Schottky and Frenkel pairs, nearly all in halides, and a like calculation of neutral oxygen vacancies was 0.8 eV off."}, "notes": ["The remaining notes are on the crystal's structure and ground state.", "The gap in r²SCAN is typically 20 to 30% too narrow, by our tests."], "caution": "Some of these results are doubtful; see the notes after them.", "structure": {"cell": {"a": 11.648, "b": 4.918, "c": 4.675}, "sites": [["Ba", "2a", 0, 0.2027, 0], ["Be", "4b", 0.2491, 0.8308, 0.007], ["Si", "4b", 0.1285, 0.675, 0.5209], ["O", "2a", 0, 0.7751, 0.4093], ["O", "4b", 0.133, 0.7302, 0.8603], ["O", "4b", 0.1394, 0.3553, 0.4522], ["O", "4b", 0.2231, 0.8663, 0.3579]], "relaxed_in": "r²SCAN", "starting_structure": "a measured one from the Crystallography Open Database"}, "values": {"host_band_gap_eV": 7.64, "stable_charges": [2, 0], "further_charges_may_be_stable": true, "transition_levels": [{"charges": "+2/0", "above_valence_band_eV": 3.63, "below_conduction_band_eV": 4.01}], "formation_energy_with_fermi_level_at_valence_band_top_eV": {"+2": -5.86, "+1": -1.9, "0": 1.4}, "formation_energy_with_fermi_level_in_mid_gap_eV": 1.4, "growth_for_these_energies": {"favours_the_defect": "most", "chemical_potentials_from_elements_at_0_K_eV": {"O": -4.8}, "in_equilibrium_with": ["elemental Si", "solid BaBeSiO₄ from our own calculations", "solid BeO from the Materials Project"]}, "opposite_growth": {"chemical_potentials_from_elements_at_0_K_eV": {"O": -1.1}, "in_equilibrium_with": ["O₂ gas at 1000 K and 1 bar"], "adds_to_formation_energy_eV": 3.7}, "capture_of_a_carrier": {"charge_before": 1, "captures": "hole", "zero_phonon_line_eV": 3.97, "relaxation_energy_eV": 3.22, "mean_phonon_energy_meV": 49, "huang_rhys_factor": 65.5, "classical_barrier_to_nonradiative_capture_eV": 0.04, "emission_peak_if_radiative_eV": null, "emission_width_at_300_K_eV": null}}, "ground_state": {"method": "r²SCAN", "program": "our DFT code", "energy_above_hull_meV_per_atom": 0, "magnetic_order": "none"}, "notes_on_the_results": {"notes": ["Charges from +2 to −4 were calculated, in a supercell of 96 atoms whose images lie 9.8 Å apart. There, at one mean-value k-point, away from Γ, VASP relaxed 22 defect structures with PBEsol, and then, with r²SCAN, the best at each charge that the defect held. A relaxation stops, often at its first step in the second functional, once it is predicted to gain under 4 meV more in the first or 8 meV in the second, and that gain is counted. One that runs out of steps may have up to 50 meV left. The size correction (after Kumagai and Oba) uses a static permittivity of 8.7 to 9.5 by axis. Of three sites it is on the one that is lowest at a charge of +2, by 0.74 and 1.74 eV in PBEsol. Its other charges were started only there, and on another site its levels may differ. Of the four sites that O has, only three were calculated.", "Aligned by the mean electrostatic potential, HSE06's valence-band top lies 0.85 eV below r²SCAN's, and its conduction-band bottom 0.18 eV above r²SCAN's, whose gap is 6.60 eV with the supercell's settings. Unless it is said below, a deep level stays put while those edges move, so its depth changes by that edge's shift.", "The level (+2/0) takes more than one electron at once (negative U), and there the charge +1 lies 0.34 eV higher.", "At a charge of +2, one Si atom nearby moves 1.1 Å away from the site, and then has 4 O at 1.58 to 1.77 Å. At a charge of 0, its nearest Be (at first 1.59 Å away) moves about 0.05 Å inwards, and its nearest Si (at first 1.61 Å away) moves about 0.2 Å inwards. At a charge of −2, its nearest Be (at first 1.59 Å away) moves about 0.25 Å outwards, and its nearest Si (at first 1.61 Å away) moves about 0.3 Å inwards.", "At a charge of −4 it or the atoms near it can rearrange, but the best such structure that was found misses being stable by 0.34 eV where it comes nearest: one Si atom nearby moves 1.1 Å, and then has 2 O at 1.72 to 1.79 Å.", "At a charge of +1 the defect can capture a hole from the valence-band top, which frees 3.97 eV. The atoms then move, by 7.5 amu^½ Å in mass-weighted distance, and give 3.22 eV to phonons, so the emission peaks at 0.74 eV. Of that relaxation, 0.51 eV is the correction for the cell's size, mostly for the ions' polarisation beyond it. The motion and its forces are only those within the cell. By the forces that set off that motion, the phonons' mean energy is 49 meV, and so the Huang–Rhys factor is 66. That makes the band 0.94 eV wide at half its height in the cold, and 1.09 eV at 300 K. The two states' parabolas cross 0.04 eV up, which is the classical barrier to capture without light. Any error in HSE06's gap passes into these energies. This capture is at the level (+2/+1), 3.97 eV above the valence-band top and 3.67 eV below the conduction-band bottom. That isn't among the levels above, since the state at a charge of +1 misses being stable by 0.34 eV where it comes nearest. In that state, with one unpaired electron and 56% of the atoms' spin on one Si and one O, its nearest Be (at first 1.59 Å away) moves about 0.25 Å outwards, and its nearest Si (at first 1.61 Å away) moves by under 0.05 Å on average. Stiff modes rule the phonons' mean energy, so the Huang–Rhys factor is a lower bound. By these energies so much of what the capture frees goes to phonons that it would hardly give light, so its peak and width are only for information. The hole is taken from its band's edge, though by this method it first traps itself in this crystal, by 0.97 eV, which would lower the zero-phonon line by as much. In our tests in GaN, this method's emission peaks were 0.15 to 0.9 eV too low.", "At a charge of −2, but for the move of the conduction-band bottom to HSE06's, electrons are bound hardly more deeply than in the perfect crystal, if at all, and may lie on the host. So that charge isn't counted. Whether a charge more negative than 0 is stable isn't known, since that turns on an energy that this method can't give.", "These numbers aren't settled, and are only for information. With the Fermi level at the valence-band top, the formation energy came out at 8.78 eV at a charge of −1, 15.74 eV at −2, 23.68 eV at −3 and 31.36 eV at −4. Counted from the valence-band top, the runs put the level (0/−2) at 7.17 eV.", "O₂ is taken as no richer than at 1000 K and 1 bar, and all else is at 0 K. With the Fermi level less than 2.93 eV above the valence-band top its energy is below zero, so it would form until it had pushed the Fermi level back.", "Only the nearest neighbours are listed, so longer bonds may be left out. HSE06 often makes so wide a gap too narrow, by a few tenths of an eV or, in the widest, by over 2 eV, so levels may lie further from one edge or both than is given, and one just inside the true gap may be missed. The edges' error also passes into the formation energies of charged states, and of those with a shallow or localised carrier."]}, "run_times": {"this_property": ["Our DFT code, r²SCAN single point (24 atoms, 32 k-points): 13 s on 4 vCPUs (AMD EPYC).", "Our DFT code, HSE06 single point with band energies (24 atoms, 18 k-points, bands at 2 k-points): 61 s on 16 vCPUs (AMD EPYC).", "Our DFT code, r²SCAN single point with band energies (24 atoms, 72 k-points, bands at 4 k-points): 24 s on 4 vCPUs (AMD EPYC).", "Our DFT code, r²SCAN DFPT Γ-point phonons, permittivity and Born charges with their ground state (24 atoms, 32 k-points, further k-points of its own for the field's response): 42 s on 16 vCPUs (AMD EPYC).", "pydefect, finite-size charge corrections, 26 runs: 2 to 4 s each on 4 vCPUs, summing to 72 s.", "Its runs, timed or not, include those on the perfect crystal, and any on an element, but not those behind its hull of competing phases."]}}